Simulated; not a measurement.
{"formula": "Rb3VTe3Se", "space_group": "R3m", "property": "relaxed structure and formation energy", "method": {"name": "r²SCAN+rVV10", "program": "dft"}, "notes": ["A learned potential took the relaxation's first steps, and DFT finished it. No distortion of lower symmetry was looked for, except any that an order of spins or orbitals brings, so the crystal may be unstable against one.", "The values with spin–orbit coupling rest on a further run, with no atom moved. All the others leave it out.", "The hull is built from a list of measured and predicted phases of these elements, in the same method. Most of those were relaxed by a learned potential and then loosely by DFT, which in a few left the potential's cell as it was.", "In our tests the cohesive energies of 22 transition metals missed by 0.4 eV per atom on average, and a compound carries its elements' errors in proportion.", "The formation energy is relative to bcc Rb, bcc V, trigonal Te and trigonal Se.", "Our list of phases has no other structure of this formula, so none was compared.", "Without spin–orbit coupling, a narrow gap in r²SCAN+rVV10 of a compound of Sb, Te, Hg or Tl can be too wide as well as too narrow."], "structure": {"cell": {"a": 12.266, "c": 7.2}, "sites": [["Rb", "9b", 0.1537, 0.8463, 0], ["V", "3a", 0, 0, 0.626], ["Te", "9b", 0.1128, 0.8872, 0.515], ["Se", "3a", 0, 0, 0.9373]], "relaxed_in": "r²SCAN+rVV10", "before_relaxation": {"source": "a calculated one from the Open Quantum Materials Database", "space_group": "R3m", "cell": {"a": 12.478, "c": 7.365}, "sites": [["Rb", "9b", 0.155, 0.845, 0], ["V", "3a", 0, 0, 0.631], ["Te", "9b", 0.1114, 0.8886, 0.5206], ["Se", "3a", 0, 0, 0.9381]]}}, "values": {"formation_energy_eV_per_atom": -0.97, "energy_above_hull_meV_per_atom": 70, "cohesive_energy_eV_per_atom": 3.18, "band_gap_eV": 0.92, "gap_is_direct": true, "least_direct_gap_eV": 0.92, "density_g_per_cm3": 4.08, "volume_Å3_per_atom": 39.09, "magnetic_order": "none", "formation_energy_with_spin_orbit_eV_per_atom": -0.967, "band_gap_with_spin_orbit_eV": 0.82, "least_direct_gap_with_spin_orbit_eV": 0.82, "dimensions_of_bonding": 3, "is_polar": true, "nearest_neighbours_Å": {"V–Se": 2.24, "V–Te": 2.53, "Rb–Se": 3.3}, "neighbours": {"Rb": "1 Se at 3.30 Å, 6 Te (4 at 3.59 to 3.81 and 2 at 4.30 Å), 2 V at 4.23 and 4.36 Å and 4 Rb at 4.30 Å", "V": "1 Se at 2.24 Å and 3 Te at 2.53 Å [VSeTe₃ tetrahedron]", "Te": "1 V at 2.53 Å and 6 Rb (4 at 3.59 to 3.81 and 2 at 4.30 Å)", "Se": "1 V at 2.24 Å and 3 Rb at 3.30 Å"}, "lowest_mixture_of_other_formulas": [{"formula": "Rb2Te2", "space_group": "Pbam", "share_of_atoms": 0.75, "formation_energy_eV_per_atom": -1.033, "structure_is_from": "the Materials Project"}, {"formula": "VSe", "space_group": "P6_3/mmc", "share_of_atoms": 0.25, "formation_energy_eV_per_atom": -1.064, "structure_is_from": "the Materials Project"}], "energy_above_that_mixture_meV_per_atom": 70}, "notes_on_the_results": {"notes": ["No moments survive from a start with parallel spins.", "The band gap is direct, at the zone-boundary point k = (0, 1, 0.5). Here k is in the reciprocal axes of the conventional cell."], "on_the_method": {"known_error": "On compounds with a large volume per atom in our tests, it missed measured formation enthalpies by 0.06 eV per atom and volumes by 1.7% on average. Its competing phases and elements may have used any of our builds. Put on one zero, their energies agreed within 0.13 meV per atom in nine of ten, but about one magnetic run in fifty ended in another state."}}, "run_times": {"relaxation_and_ground_state": ["The learned potential PET-OMat, first guess at the structure, which DFT may not use (8 atoms): 9 s on 4 vCPUs (AMD EPYC).", "r²SCAN+rVV10 single point, 2 runs (8 atoms): 14 s (54 k-points) and 29 s (28 k-points, spin-polarised) on 4 vCPUs (Intel Xeon).", "r²SCAN+rVV10 relaxation (8 atoms, 28 k-points, 7 steps): 36 s on 4 vCPUs (Intel Xeon).", "r²SCAN+rVV10 relaxation (8 atoms, 135 k-points, 2 steps): 10 s on 16 vCPUs (Intel Xeon).", "r²SCAN+rVV10 single point with band energies (8 atoms, 80 k-points, bands at 67 k-points): 11 s on 16 vCPUs (Intel Xeon).", "r²SCAN+rVV10 single point with band energies (8 atoms, 80 k-points, bands at 3 k-points): 16 s on 4 vCPUs (Intel Xeon).", "r²SCAN+rVV10+SOC single point with band energies (8 atoms, 54 k-points, bands at 10 k-points): 12 s on 16 vCPUs (Intel Xeon).", "Together these used 16 vCPU-minutes."]}}